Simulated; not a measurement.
{"formula": "La3S4", "space_group": "I-43d", "property": "relaxed structure and ground state", "method": {"name": "r²SCAN+D3", "program": "dft", "in_general": "The crystal is relaxed with density functional theory in a plane-wave PAW code, using r²SCAN+D3, with spin. That is r²SCAN, a meta-GGA functional, with the D3(BJ) correction for dispersion forces. DFT starts from a learned potential's guess (PET-MAD or PET-OMat) where that lies near the starting structure, and from the starting structure too where the guess goes far. A few collinear magnetic orders are tried wherever a moment survives, and the relaxation keeps the starting symmetry unless such an order lowers it. All this is at 0 K, for perfectly ordered crystals, without zero-point energy, spin–orbit coupling or a Hubbard U. D3 adds an attraction between pairs of atoms, whose strength goes by their elements and their numbers of neighbours. It is used with Becke–Johnson damping and without its three-body term. D4 has one, but its pair terms differ too, since they depend on charges and have other fitted numbers. In the binding between layers, chains or molecules, that difference outweighed the triples in about half of 38 crystals that we compared. For some elements the pairs' strength can change abruptly with the number of neighbours, which put steps of up to 75 meV per atom in the energies of their measured crystals as we scaled the cells. Such steps turned up with Cr, Mn, Fe, Co, Ni, Ge, Mo, Tc, Ru, Pd, In, Sn, W, Re, Tl and Pb, though seldom with some of them."}, "structure": {"cell": {"a": 8.708}, "sites": [["La", "12a", 0.375, 0, 0.25], ["S", "16c", 0.0751, 0.0751, 0.0751]], "relaxed_in": "r²SCAN+D3", "starting_structure": "a measured one from the Crystallography Open Database", "before_relaxation": {"space_group": "I-43d", "cell": {"a": 8.73}, "sites": [["La", "12a", 0.375, 0, 0.25], ["S", "16c", 0.075, 0.075, 0.075]]}}, "values": {"volume_Å3_per_atom": 23.58, "density_g_per_cm3": 5.48, "formation_energy_eV_per_atom": -2.515, "band_gap_eV": 0.0, "magnetic_order": "none"}, "measured": ["Measured at an unlisted temperature: a = 8.730 Å (Bulletin de la Societe Chimique de France, page 30, 1969; COD 1539565). The relaxed volume is 0.8% smaller. In the measured cell, the relaxed fractional coordinates put every atom within 0.01 Å of its measured place."], "notes_on_the_results": {"notes": ["Relaxed La₃S₄: space group I-43d, 14 atoms in the primitive cell, 23.58 Å³ per atom, 5.48 g/cm³", "Neighbours: La has 8 S (4 at 2.94 and 4 at 3.09 Å). S has 6 La (3 at 2.94 and 3 at 3.09 Å).", "Formation energy: −2.515 eV per atom, from double hcp La (space group P6_3/mmc) and orthorhombic S₈ (space group Fddd).", "Magnetism: no moments. No lower state came from starting with parallel or opposed spins.", "Band gap (r²SCAN+D3): none, so it is a metal. The density of states at the Fermi level, averaged over about 0.1 eV, is 0.91 per eV per atom."]}, "run_times": {"this_calculation": ["r²SCAN+D3 single point, 9 runs (14 atoms): from 11 s (108 k-points, light settings) to 30 s (5×5×5 k-mesh, spin-polarised, light settings) on 4 vCPUs, summing to 2.7 min.", "r²SCAN+D3 single point, 3 runs (spin-polarised, light settings): from 6 s (14 atoms, 5×5×5 k-mesh) to 47 s (28 atoms, 64 k-points) on 16 vCPUs, summing to 71 s.", "r²SCAN+D3 relaxation (14 atoms, 5×5×5 k-mesh, 5 steps): 11 s on 16 vCPUs (Intel Xeon).", "r²SCAN+D3 single point with band energies (14 atoms, 6×6×6 k-mesh, bands at 47 k-points): 8 s on 16 vCPUs (AMD EPYC).", "s-dftd3, D3 dispersion energies at several volumes (14 atoms): 1 s on 4 vCPUs (AMD EPYC).", "Together these used 35 vCPU-minutes."]}}